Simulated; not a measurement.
{"formula": "Sr2Ni3RhSb4", "space_group": "P-4m2", "property": "Bader charges", "method": {"name": "r²SCAN, with Bader's analysis of the density", "program": "our DFT code", "known_error": "In our tests on over 100 crystals, our DFT code's and VASP's mean charges of an element differed by 0.01 e in the median, and by about 0.3 e at most, in perchlorates, where our DFT code's match a calculation with all the electrons."}, "notes": ["Sites are numbered by element in the order of the structure's list, and are given only where an element's atoms differ by 0.05 e or more.", "A Bader charge is not an oxidation state: in a salt it's usually smaller, and in an alloy it also counts how the atoms share the space.", "Our own script averages the atoms' charges, and gives any maximum of the density on a bond between two like atoms of a non-metal or metalloid to those atoms.", "Electrons between the atoms, as in an electride, count as an atom's unless the density has a maximum there.", "The values leave out spin–orbit coupling."], "structure": {"cell": {"a": 4.537, "c": 10.212}, "sites": [["Sr", "2g", 0, 0.5, 0.2454], ["Ni", "1a", 0, 0, 0], ["Ni", "2g", 0, 0.5, 0.6201], ["Rh", "1b", 0.5, 0.5, 0], ["Sb", "1c", 0.5, 0.5, 0.5], ["Sb", "1d", 0, 0, 0.5], ["Sb", "2g", 0, 0.5, 0.8717]], "relaxed_in": "r²SCAN", "starting_structure": "a calculated one from the Alexandria database"}, "values": {"mean_charges_e": {"Sr": 1.4, "Ni": -0.34, "Rh": -0.72, "Sb": -0.26}, "charges_of_unlike_sites_e": {"Ni1": -0.21, "Ni2": -0.41, "Sb1": -0.23, "Sb2": -0.22, "Sb3": -0.29}, "mean_basin_volumes_Å3": {"Sr": 18.4, "Ni": 16.3, "Rh": 21.5, "Sb": 25.8}}, "ground_state": {"method": "r²SCAN", "program": "our DFT code", "energy_above_hull_meV_per_atom": 15, "magnetic_order": "none"}, "run_times": {"this_property": ["Our DFT code, r²SCAN single point with Bader charges (10 atoms, 432 k-points): 54 s on 4 vCPUs (AMD EPYC)."]}}